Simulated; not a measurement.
{"formula": "La2CuAu3", "space_group": "Pmm2", "property": "plasma frequency and Fermi velocity", "method": {"name": "r²SCAN", "program": "The DFT code and BoltzTraP2 26.3.1", "known_error": "In our tests on 28 metals, its plasma frequencies missed the measured ones by 13% in the median and were mostly too high, most of all in the magnets Fe and FeSn, at 1.7 and 2.6 times the measured."}, "notes": ["BoltzTraP2 interpolated the bands from 612 irreducible k-points. The sums over the Fermi surface are at 300 K, without spin–orbit coupling. The plasma frequency is Drude's, unscreened. All electrons are taken to have one mean free path λ, which isn't calculated. Correlations that make electrons heavier are left out."], "structure": {"cell": {"a": 3.819, "b": 4.582, "c": 8.077}, "sites": [["La", "1a", 0, 0, 0], ["La", "1b", 0, 0.5, 0.4958], ["Cu", "1c", 0.5, 0, 0.3246], ["Au", "1c", 0.5, 0, 0.6426], ["Au", "1d", 0.5, 0.5, 0.1808], ["Au", "1d", 0.5, 0.5, 0.837]], "relaxed_in": "r²SCAN", "starting_structure": "a calculated one from the Open Quantum Materials Database"}, "values": {"plasma_frequency_eV": 4.54, "rms_fermi_velocity_1e5_m_per_s": 5.38, "resistivity_times_mean_free_path_1e-16_ohm_m2": 13.9, "lowest_plasma_frequency_eV": 3.9, "highest_plasma_frequency_eV": 4.89, "resistivity_times_mean_free_path_along_best_axis_1e-16_ohm_m2": 12.4, "resistivity_times_mean_free_path_along_worst_axis_1e-16_ohm_m2": 17.7}, "ground_state": {"method": "r²SCAN", "program": "dft", "energy_above_hull_meV_per_atom": 0, "magnetic_order": "none"}, "notes_on_the_results": {"notes": ["The plasma frequency is 4.89 eV along c, 4.75 along b and 3.90 along a, with a root mean square of 4.54. On their own k-mesh, these sums have 0.64 states per eV and atom at the Fermi level.", "The resistivity times λ is 12.4 × 10⁻¹⁶ Ω m² along c, 12.6 along b and 17.7 along a, with a harmonic mean of 13.9."]}, "run_times": {"this_property": ["r²SCAN single point with band energies (6 atoms, 320 k-points, bands at 100 k-points): 28 s on 4 vCPUs (AMD EPYC).", "r²SCAN single point with band energies, 4 runs (6 atoms, 320 k-points): from 13 s (bands at 252 k-points) to 17 s (bands at 320 k-points) on 16 vCPUs (AMD EPYC), summing to 63 s.", "BoltzTraP2, band interpolation and Boltzmann transport, 3 runs (6 atoms, 5 bands): from 9 s (100 irreducible k-points) to 11 s (612 irreducible k-points) on 4 vCPUs (AMD EPYC), summing to 31 s.", "Together these used 21 vCPU-minutes."]}}